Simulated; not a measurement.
{"formula": "Y3CoPd", "space_group": "P2_1/m", "property": "altermagnetism and spin splitting", "method": {"name": "r²SCAN", "program": "dft", "known_error": "Its classing of a given order agreed with a second analysis for all 137 antiferromagnets in our tests, so it is as sure as the calculated order and structure."}, "notes": ["These values belong to the calculated collinear order, which may well not be the real one, and another order would have others.", "The remaining notes are on the crystal's structure and ground state.", "r²SCAN puts the magnetic metals Cr, Fe and Co too low in energy beside many of their compounds, so one that has been made can seem unstable, most of all where that element is among its competing phases.", "r²SCAN can give a metal moments that are too large, or that the real one lacks, and can choose the wrong order."], "caution": "The crystal's structure or ground state is in some doubt; see the notes after the results.", "structure": {"cell": {"a": 7.884, "b": 3.851, "c": 16.029, "beta": 98.43}, "sites": [["Y", "2e", 0.0196, 0.25, 0.6157], ["Y", "2e", 0.0359, 0.25, 0.1939], ["Y", "2e", 0.1693, 0.25, 0.9821], ["Y", "2e", 0.5492, 0.25, 0.1211], ["Y", "2e", 0.5714, 0.25, 0.7053], ["Y", "2e", 0.6538, 0.25, 0.459], ["Co", "2e", 0.2358, 0.25, 0.7727], ["Co", "2e", 0.7293, 0.25, 0.2898], ["Pd", "2e", 0.2655, 0.25, 0.4065], ["Pd", "2e", 0.7423, 0.25, 0.8848]], "relaxed_in": "r²SCAN", "starting_structure": "a calculated one from the Alexandria database"}, "values": {"is_altermagnet": false, "largest_spin_moment_within_a_sphere_μB": 1.43}, "ground_state": {"method": "r²SCAN", "program": "dft", "energy_above_hull_meV_per_atom": 30, "magnetic_order": "antiferromagnetic", "kind_of_order_is_decided_in_this_method": false}, "notes_on_the_results": {"notes": ["In the calculated order, spins are parallel out to 7.70 Å, and opposed in all of the Co1–Co2 pairs at 7.77 Å and in all of the Co1–Co1 pairs at 7.88 Å. An element's sites are numbered as they come in the structure. The real crystal's pattern can be another.", "It isn't an altermagnet, since a translation takes one spin's atoms to the other's, which makes the two spins' bands the same at every k-point. None of the orders that were searched is one.", "The remaining notes are on the crystal's structure and ground state.", "The crystal's relaxation began in space group P2_1/m with 10 atoms in the primitive cell, and didn't keep that symmetry.", "The magnetic order is undecided, since the lowest states are too close to rank with confidence.", "Against the structure on which the magnetic orders were first compared, the lowest one's relaxation strains the crystal by up to 2.8% and shifts atoms by up to 0.26 Å."]}}